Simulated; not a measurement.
{"formula": "SrYBS4", "space_group": "P2_1/m", "property": "vacancy", "of": {"defect": "Sr vacancy", "charge": 0}, "method": {"name": "r²SCAN supercell, relaxed in a fixed cell", "program": "dft", "known_error": "In 25 pure metals the vacancy's energy was 0.3 eV from the measured one on average and up to 1.1 eV off, and five vacancies other than O's in compounds with a gap were 0.2 to 1.1 eV too low; no alloy or metallic compound was checked, and of magnetic compounds only two oxides, whose O vacancies were 0.3 and 0.9 eV too high."}, "notes": ["Only the neutral defect was calculated, though in a crystal with a gap a charged one may cost less.", "The remaining notes are on the crystal's structure and ground state.", "The gap in r²SCAN is typically 20 to 30% too narrow, by our tests."], "values": {"formation_energy_with_its_atom_put_in_its_element_eV": null, "element_as": null, "change_of_net_moment_muB": null}, "structure": {"cell": {"a": 6.156, "b": 6.296, "c": 7.953, "beta": 107.51}, "sites": [["Sr", "2e", 0.2202, 0.25, 0.429], ["Y", "2e", 0.2707, 0.25, 0.947], ["B", "2e", 0.717, 0.25, 0.8107], ["S", "2e", 0.8935, 0.25, 0.0597], ["S", "2e", 0.906, 0.25, 0.651], ["S", "4f", 0.4839, 0.509, 0.2355]], "relaxed_in": "r²SCAN", "starting_structure": "a calculated one from the Alexandria database"}, "ground_state": {"method": "r²SCAN", "program": "dft", "energy_above_hull_meV_per_atom": 35, "magnetic_order": "none"}, "notes_on_the_results": {"notes": ["Its energy isn't settled. The crystal itself has a lower form, into which the defect lets it relax. With the atom put back, the supercell of 84 atoms relaxes to 3 meV per atom under the crystal, or 0.23 eV in all. There S has moved furthest, by 0.29 Å, and to within 0.1 Å the space group is P2_1. In a supercell of 84 atoms that repeats every 12.6 Å, the calculation gave 6.53 eV for the vacancy, against fcc Sr (space group Fm-3m, ferromagnetic in r²SCAN, unlike the real metal; the moments lower that metal by about 8 meV per Sr atom). The vacancy is set against the supercell relaxed without it, which lies 0.23 eV under the undistorted crystal. A lone vacancy's energy in this crystal may be very different, so nothing here counts as a value. A learned potential (PET-OMat) gave DFT its first guess. Four further starting structures for DFT had a new bond between two of the vacancy's anions. One of those gave the lowest form. Its lead over the other forms may include the crystal's own gain."]}, "run_times": {"this_property": ["The learned potential PET-OMat, relaxations of a supercell with a vacancy (83 atoms, 1 defect position): 48 s on 16 vCPUs (AMD EPYC).", "r²SCAN relaxation in a fixed cell, 6 runs (4 k-points): from 20 s (83 atoms, 7 steps) to 68 s (83 atoms, 10 steps) on 16 vCPUs, summing to 3.6 min.", "r²SCAN single point, 13 runs: from 15 s (83 atoms, 4 k-points) to 66 s (83 atoms, 4 k-points, spin-polarised) on 16 vCPUs, summing to 8.2 min.", "r²SCAN single point, 2 runs (14 atoms): 9 s (24 k-points) and 15 s (96 k-points) on 4 vCPUs (AMD EPYC).", "Together these used 3.4 vCPU-hours.", "Its runs, timed or not, include those on the perfect crystal, but not any shared ones behind its element's energy."]}}